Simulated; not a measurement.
{"formula": "Ga8SbAs7", "space_group": "F-43m", "property": "elastic stiffness", "method": {"name": "r²SCAN, from the stresses under strains of about 1% with the atoms relaxed, at 0 K", "program": "dft", "known_error": "In our tests of r²SCAN on semiconductors and insulators without moments, the bulk modulus was typically 6% from the measured one (167 crystals), and the shear modulus 4%, mostly too high (57)."}, "notes": ["The constants are the independent ones, in Voigt's notation.", "The first three moduli are a polycrystal's, as Hill's means of Reuss's and Voigt's bounds, and they give the sound speeds and the Debye temperature. The hydrostatic bulk modulus is a single crystal's, in the limit of zero pressure. The minimum conductivity is Cahill's estimate of what vibrations alone would carry in the same solid fully disordered, at high temperature, and isn't the crystal's.", "An elastically stable crystal can still have unstable vibrations.", "The values leave out spin–orbit coupling.", "The remaining notes are on the crystal's structure and ground state.", "With spin–orbit coupling a gap in r²SCAN is usually too narrow, so it needn't be nearer the real one than the gap without."], "caution": "The crystal's structure or ground state is in some doubt; see the notes after the results.", "values": {"bulk_modulus_GPa": 69.1, "shear_modulus_GPa": 45.3, "young_modulus_GPa": 111, "poisson_ratio": 0.23, "elastically_stable": true, "elastic_constants_GPa": {"C11": 112, "C12": 47.7, "C44": 57.1}, "density_g_per_cm3": 5.32, "hydrostatic_bulk_modulus_GPa": 69.1, "bulk_modulus_bounds_GPa": [69.1, 69.1], "shear_modulus_bounds_GPa": [43.5, 47.1], "universal_anisotropy_index": 0.41, "bulk_over_shear_modulus": 1.53, "young_moduli_along_x_y_z_GPa": [83.3, 83.3, 83.3], "linear_compressibilities_along_x_y_z_per_TPa": [4.83, 4.83, 4.83], "longitudinal_sound_speed_km_per_s": 4.93, "transverse_sound_speed_km_per_s": 2.92, "mean_sound_speed_km_per_s": 3.23, "debye_temperature_K": 336, "minimum_lattice_thermal_conductivity_W_per_m_K": 0.73}, "structure": {"cell": {"a": 11.455}, "sites": [["Ga", "16e", 0.1295, 0.1295, 0.1295], ["Ga", "16e", 0.6247, 0.6247, 0.6247], ["Sb", "4a", 0, 0, 0], ["As", "4b", 0.5, 0.5, 0.5], ["As", "24g", 0.0001, 0.25, 0.25]], "relaxed_in": "r²SCAN", "starting_structure": "an ordered model of a disordered alloy, made by putting other elements into a structure from the Materials Project or the Crystallography Open Database and relaxing it with the learned potential PET-OMat"}, "ground_state": {"method": "r²SCAN", "program": "dft", "energy_above_hull_meV_per_atom": 18, "magnetic_order": "none"}, "notes_on_the_results": {"notes": ["The remaining notes are on the crystal's structure and ground state.", "Without spin–orbit coupling, a narrow gap in r²SCAN of a compound of Sb, Te, Hg or Tl can be too wide as well as too narrow."]}, "run_times": {"this_property": ["r²SCAN relaxation in a fixed cell for the elastic constants, 2 runs (16 atoms, 5×5×5 k-mesh, 4 steps): 38 to 42 s each on 16 vCPUs (AMD EPYC)."]}}